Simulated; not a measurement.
{"formula": "CuPN2", "space_group": "I-42d", "property": "pair of antisites", "of": {"defect": "N and P on each other's sites", "charge": 0}, "method": {"name": "r²SCAN supercell, relaxed in a fixed cell", "program": "dft", "known_error": "It wasn't checked against measurement; in seven tests a larger cell changed it by up to 0.34 eV, and may change it by more where the two atoms aren't neighbours or leave their sites."}, "notes": ["Two nearby atoms of unlike elements, from among N and P, were exchanged in a supercell of 128 atoms that repeats every 11.8 Å, and all atoms were relaxed in the fixed cell.", "Only the neutral defect was calculated, though in a crystal with a gap a charged one may cost less.", "The remaining notes are on the crystal's structure and ground state.", "The gap in r²SCAN is typically 20 to 30% too narrow, by our tests."], "values": {"energy_to_exchange_two_nearby_atoms_eV": 7.47}, "structure": {"cell": {"a": 4.461, "c": 7.692}, "sites": [["Cu", "4a", 0, 0, 0], ["P", "4b", 0, 0, 0.5], ["N", "8d", 0.3341, 0.25, 0.125]], "relaxed_in": "r²SCAN", "starting_structure": "a calculated one from the Materials Project"}, "ground_state": {"method": "r²SCAN", "program": "dft", "energy_above_hull_meV_per_atom": 16, "magnetic_order": "none"}, "notes_on_the_results": {"notes": ["The pair is N–P (1.65 Å), whose exchange takes 7.47 eV.", "The mean distance to the atoms that were nearest to each site goes from 1.65 to 1.90 Å with P on N's site (1 N and 1 P, which end at 1.70 to 2.09 Å) and from 1.65 to 1.73 Å with N on P's site (1 P and 3 N, which end at 1.39 to 2.41 Å). The distances that shorten by 0.4 Å or more, to under 3.6 Å, are 1 Cu–P from 3.79 to 3.36 Å, 1 Cu–N from 3.85 to 3.43 Å and 1 N–N from 3.43 to 2.96 Å.", "The crystal's gap in r²SCAN is 2.13 eV, and the swap leaves 2.0 empty states in it, about 0.6 eV above the valence band. Its filled levels lie up to about 0.3 eV above the valence band.", "A learned potential (PET-OMat) gave DFT its first guess. It also pushed the atoms around this pair to look for other minima, and the lowest that it reached in that way led DFT to a higher form. Also relaxed: the same pair from a pushed guess, 0.19 eV higher. The relaxation kept any symmetry that the pair has, which may be all that stops its atoms from going back."]}, "run_times": {"this_property": ["The learned potential PET-OMat, relaxations of a supercell with an antisite pair (128 atoms, 1 defect position): 1.8 min on 16 vCPUs (AMD EPYC).", "r²SCAN relaxation in a fixed cell, 3 runs (128 atoms, 2×2×2 k-mesh): from 90 s (5 steps) to 2.2 min (10 steps) on 16 vCPUs (AMD EPYC), summing to 5.5 min.", "r²SCAN single point, 5 runs (128 atoms): from 1.8 min to 2.3 min (both of those: 2×2×2 k-mesh, spin-polarised) on 16 vCPUs (AMD EPYC), summing to 11 min.", "r²SCAN single point, 2 runs (8 atoms): 5 s (128 k-points) and 7 s (256 k-points) on 4 vCPUs (AMD EPYC).", "Together these used 4.8 vCPU-hours.", "Its runs, timed or not, include those on the perfect crystal."]}}